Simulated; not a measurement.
{"formula": "Hf2Ni3Al9", "space_group": "C2/c", "property": "Bader charges", "method": {"name": "r²SCAN, with Bader's analysis of the density", "program": "our DFT code", "known_error": "In our tests on over 100 crystals, our DFT code's and VASP's mean charges of an element differed by 0.01 e in the median, and by about 0.3 e at most, in perchlorates, where our DFT code's match a calculation with all the electrons."}, "notes": ["Sites are numbered by element in the order of the structure's list, and are given only where an element's atoms differ by 0.05 e or more.", "A Bader charge is not an oxidation state: in a salt it's usually smaller, and in an alloy it also counts how the atoms share the space.", "Our own script averages the atoms' charges, and gives any maximum of the density on a bond between two like atoms of a non-metal or metalloid to those atoms.", "Electrons between the atoms, as in an electride, count as an atom's unless the density has a maximum there.", "The values leave out spin–orbit coupling."], "structure": {"cell": {"a": 12.754, "b": 7.238, "c": 9.921, "beta": 115.85}, "sites": [["Hf", "8f", 0.1744, 0.0825, 0.2479], ["Ni", "4c", 0.25, 0.25, 0], ["Ni", "8f", 0.0858, 0.2436, 0.5031], ["Al", "4e", 0, 0.348, 0.25], ["Al", "8f", 0.0583, 0.073, 0.9221], ["Al", "8f", 0.102, 0.4113, 0.0522], ["Al", "8f", 0.1087, 0.31, 0.7489], ["Al", "8f", 0.2281, 0.4132, 0.4314]], "relaxed_in": "r²SCAN", "starting_structure": "a calculated one from the Alexandria database"}, "values": {"mean_charges_e": {"Hf": 1.02, "Ni": -3.25, "Al": 0.86}, "charges_of_unlike_sites_e": {"Ni1": -3.19, "Ni2": -3.28, "Al1": 0.69, "Al2": 0.96, "Al3": 1.12, "Al4": 0.54, "Al5": 0.89}, "mean_basin_volumes_Å3": {"Hf": 16.5, "Ni": 24.6, "Al": 11.0}}, "ground_state": {"method": "r²SCAN", "program": "our DFT code", "energy_above_hull_meV_per_atom": 68, "magnetic_order": "none"}, "run_times": {"this_property": ["Our DFT code, r²SCAN single point with Bader charges (28 atoms, 240 k-points): 2.2 min on 16 vCPUs (Intel Xeon)."]}}